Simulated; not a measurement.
{"formula": "SiC", "space_group": "P6_3mc", "property": "point defect", "of": {"defect": "K on C's site", "site": ["C", "2b", "1/3", "2/3", 0.4381]}, "method": {"name": "DD-RSH-CAM supercell at one k-point, with the atoms relaxed from where r²SCAN left them after a search in PBEsol, and corrected for its size, with r²SCAN's changes of energy in a larger supercell of 184 atoms", "program": "VASP 6.6.1, with our DFT code for the band gap and the permittivities, and pydefect 0.10.1 for the correction", "known_error": "This sort of defect wasn't checked systematically, but donors' levels deeper than 0.1 eV were 0.4 eV from measured ones on average, and anion vacancies' 0.2 eV; those tests had no larger supercell and no relaxation in the hybrid. This method failed a later check on impurities of many sorts, though it would have passed without the cases in Ge. It missed 6 of 24 measured levels, and we allowed at most a fifth. With each missed one put at a band edge, it was off by 19% of the gap on average, and a guess of mid-gap by 28%. That leaves out 82 more, which it hadn't settled or hadn't been run for. Of the 17 in hosts other than Ge it missed 3, and was off by 14%, against that guess's 25%."}, "notes": ["No charge more positive than +3 was calculated, though it may reach one, so a level may be missing. Each charge's spin was chosen at a k-point that splits degenerate levels, and in PBEsol unless another came close there, so a higher one may be the true one. Only the nearest neighbours are listed, so longer bonds may be left out. An element's sites are numbered in the order in which the structure lists them.", "The remaining notes are on the crystal's structure and ground state.", "A crystal with this formula and space group has been made, but this one began from another, predicted structure, and needn't have the same arrangement of atoms.", "The gap in r²SCAN is typically 20 to 30% too narrow, by our tests."], "caution": "Some of these results are doubtful; see the notes after them.", "structure": {"cell": {"a": 3.078, "c": 10.076}, "sites": [["Si", "2a", 0, 0, 0], ["Si", "2b", "1/3", "2/3", 0.2501], ["C", "2a", 0, 0, 0.1874], ["C", "2b", "1/3", "2/3", 0.4381]], "relaxed_in": "r²SCAN", "starting_structure": "a calculated one from the Alexandria database"}, "values": {"host_band_gap_eV": 3.36, "stable_charges": [3, 2, 1, 0, -1, -2], "further_charges_may_be_stable": true, "transition_levels": [{"charges": "+3/+2", "above_valence_band_eV": 1.15, "below_conduction_band_eV": 2.21}, {"charges": "+2/+1", "above_valence_band_eV": 1.73, "below_conduction_band_eV": 1.63}, {"charges": "+1/0", "above_valence_band_eV": 2.36, "below_conduction_band_eV": 1.0}, {"charges": "0/-1", "above_valence_band_eV": 2.65, "below_conduction_band_eV": 0.71}, {"charges": "-1/-2", "above_valence_band_eV": 3.0, "below_conduction_band_eV": 0.36}], "capture_of_a_carrier": {"charge_before": 1, "captures": "hole", "zero_phonon_line_eV": 1.73, "relaxation_energy_eV": 0.2, "mean_phonon_energy_meV": 86, "huang_rhys_factor": 2.4, "classical_barrier_to_nonradiative_capture_eV": 2.85, "emission_peak_if_radiative_eV": 1.53, "emission_width_at_300_K_eV": 0.32}}, "ground_state": {"method": "r²SCAN", "program": "our DFT code", "energy_above_hull_meV_per_atom": 0, "magnetic_order": "none"}, "notes_on_the_results": {"notes": ["Charges from +3 to −3 were calculated, in a supercell of 96 atoms whose images lie 10.1 Å apart. There, at one mean-value k-point, away from Γ, VASP relaxed 56 defect structures with PBEsol, and then, with r²SCAN, the best at each charge that the defect held. A relaxation stops, often at its first step in the second functional, once it is predicted to gain under 4 meV more in the first or 8 meV in the second, and that gain is counted. One that runs out of steps may have up to 50 meV left. The size correction (after Kumagai and Oba) uses a static permittivity of 9.8 to 10.4 by axis. Each of two sites of C had its own search through the charges. The numbers here are for the site C2, on which the defect costs least in r²SCAN, to within 0.05 eV, at a charge of 0.", "VASP then relaxed the perfect cell and seven of the defect's structures in DD-RSH-CAM, on the same lattice. The perfect cell's atoms hardly moved. The valence-band top is the perfect cell's highest level, moved by r²SCAN's step from its k-point to the true top, and the gap of 3.4 eV is DD-RSH-CAM's by our DFT code. DD-RSH-CAM's share of exact exchange falls from 100% at short range to 15% at long range, which is the inverse of the crystal's electronic permittivity, and is half way between at 0.3 Å.", "With r²SCAN, VASP also relaxed the states that are stable or nearly so in a larger supercell, of 184 atoms whose images lie 13.0 Å apart, and corrected them likewise. That changed their energies by +0.25 eV at +3, +0.12 eV at +2, +0.01 eV at +1, +0.01 eV at 0, −0.06 eV at −1 and −0.27 eV at −2. DD-RSH-CAM wasn't run in that cell, and its energies at those charges are given the same changes. A still larger cell might move a level by up to as much again, either way.", "As the Fermi level rises through the gap, the defect's charge goes from +3 to +2, then +1, then 0, then −1, then −2. (+3/+2) lies 1.15 eV above the valence-band top and 2.21 eV below the conduction-band bottom. (+2/+1) lies 1.73 eV above the valence-band top and 1.63 eV below the conduction-band bottom. (+1/0) lies 2.36 eV above the valence-band top and 1.00 eV below the conduction-band bottom. (0/−1) lies 2.65 eV above the valence-band top and 0.71 eV below the conduction-band bottom. (−1/−2) lies 3.00 eV above the valence-band top and 0.36 eV below the conduction-band bottom.", "Counting from the valence-band top, the study from r²SCAN's energies, in HSE06's gap of 3.1 eV, has (+3/+2) at 1.03 eV; (+2/+1) at 1.57 eV; (+1/0) at 2.29 eV; (0/−1) at 2.60 eV; (−1/−2) at 2.89 eV. That puts (+3/+2) 2.12 eV, (+2/+1) 1.57 eV, (+1/0) 0.85 eV, (0/−1) 0.54 eV and (−1/−2) 0.25 eV below HSE06's conduction-band bottom.", "At a charge of −2, with one unpaired electron and 43% of the atoms' spin on one Si, it has 4 Si at 2.71 Å and 12 C at 3.07 to 3.17 Å, where C had 4 Si at 1.89 Å and 12 C at 3.08 Å, and 4 Si atoms have moved 0.8 Å away from the defect's site. At a charge of −1, with two unpaired electrons and 47% of the atoms' spin on three Si, it has 4 Si at 2.70 Å and 12 C at 3.09 to 3.15 Å, where C had 4 Si at 1.89 Å and 12 C at 3.08 Å, and 4 Si atoms have moved 0.8 Å away from the defect's site. At a charge of 0, with one unpaired electron and 60% of the atoms' spin on three Si, it has 4 Si at 2.67 Å and 12 C at 3.07 to 3.18 Å, where C had 4 Si at 1.89 Å and 12 C at 3.08 Å, and 4 Si atoms have moved 0.8 to 0.9 Å away from the defect's site. At a charge of +1, with two unpaired electrons and 58% of the atoms' spin on four Si, it has 4 Si at 2.66 Å and 12 C at 3.10 to 3.14 Å, where C had 4 Si at 1.89 Å and 12 C at 3.08 Å, and 4 Si atoms have moved 0.8 Å away from the defect's site. At a charge of +2, with one unpaired electron and 48% of the atoms' spin on one Si, it has 4 Si at 2.64 Å and 12 C at 3.09 to 3.16 Å, where C had 4 Si at 1.89 Å and 12 C at 3.08 Å, and 4 Si atoms have moved 0.7 to 0.8 Å away from the defect's site.", "The defect's own relaxation in DD-RSH-CAM gained 0.02 eV at +3, 0.03 eV at +2, 0.03 eV at +1, 0.03 eV at 0, 0.03 eV at −1, 0.02 eV at −2 and 0.04 eV at −3.", "At a charge of +1 the defect can capture a hole from the valence-band top, which frees 1.73 eV. The atoms then move, by 0.6 amu^½ Å in mass-weighted distance, and give 0.20 eV to phonons, so the emission peaks at 1.53 eV. Of that relaxation, 0.08 eV is the correction for the cell's size, mostly for the ions' polarisation beyond it. The motion and its forces are only those within the cell. By the forces that set off that motion, the phonons' mean energy is 86 meV, and so the Huang–Rhys factor is 2.4. That makes the band 0.31 eV wide at half its height in the cold, and 0.32 eV at 300 K. The two states' parabolas cross 2.9 eV up, which is the classical barrier to capture without light. Any error in DD-RSH-CAM's gap passes into these energies. Stiff modes rule the phonons' mean energy, so the Huang–Rhys factor is a lower bound. This hybrid's light wasn't checked against measurement.", "The levels on the other site are only for information, and are from r²SCAN's energies in the first supercell, counted from HSE06's valence-band top. On C1 it costs 0.43 eV less in mid-gap, and has (+3/+2) at 1.21 eV; (+2/+1) at 2.15 eV; (+1/0) at 2.61 eV.", "In r²SCAN another spin lay about as low at a charge of +3 and 0. The hybrid wasn't run with that spin, so such a charge may be more stable than it seems here.", "The functionals r²SCAN, HSE06 and DD-RSH-CAM agree that this defect can turn positive (a donor level) or negative (an acceptor level), and that it is stable at a charge of +3, +2, +1, 0, −1 and −2. A level counts here however deep it is, and needn't dope the crystal. Further charges may be stable in each. Of the levels that can be compared, (0/−1) differs most: r²SCAN, HSE06 and DD-RSH-CAM put it 83%, 80% and 79% of the way up their gaps, and differ by 4% of the gap. These results aren't independent: each hybrid starts from r²SCAN's structures and spins and tries no other charge, and r²SCAN takes HSE06's band edges.", "Across a series of dopants on C's site in this crystal, r²SCAN, HSE06 and DD-RSH-CAM mostly agree on the trend of the levels that all three give as values. Among 26 dopants, 612 pairs of those levels have the same charges and lie at least 5% of the gap apart in some functional, and all three put 551 of these pairs in the same order. That leaves out any level that one of them doesn't settle, on which they may agree less. On whether a dopant can turn positive, negative, both or neither anywhere in the gap, they agree for 20 of the 24 whose stable charges all three give."]}, "run_times": {"this_property": ["Our DFT code, r²SCAN DFPT permittivity and Born charges with their ground state (8 atoms, 192 k-points, further k-points of its own for the field's response): 10 s on 4 vCPUs (AMD EPYC).", "Our DFT code, RPA@r²SCAN dielectric matrix at one q-point with its ground state (8 atoms, 9 k-points, 742 empty bands, 150 eV screening cutoff): 9 s on 4 vCPUs (AMD EPYC).", "Our DFT code, DD-RSH-CAM single point (8 atoms, 192 k-points): 10 s on 16 vCPUs (AMD EPYC).", "Our DFT code, DD-RSH-CAM's screened stand-in single point with band energies (8 atoms, 192 k-points, bands at 2 k-points): 21 s on 16 vCPUs (AMD EPYC).", "Our DFT code, r²SCAN single point (8 atoms, 192 k-points): 10 s on 4 vCPUs (Intel Xeon).", "Our DFT code, HSE06 single point with band energies (8 atoms, 192 k-points, bands at 2 k-points): 10 s on 16 vCPUs (Intel Xeon).", "Our DFT code, r²SCAN single point with band energies (8 atoms, 300 k-points, bands at 4 k-points): 7 s on 4 vCPUs (Intel Xeon).", "Our DFT code, r²SCAN DFPT Γ-point phonons, permittivity and Born charges with their ground state (8 atoms, 192 k-points, further k-points of its own for the field's response): 13 s on 16 vCPUs (Intel Xeon).", "pydefect, finite-size charge corrections, 82 runs: 2 to 3 s each on 4 vCPUs, summing to 3.5 min.", "Its runs, timed or not, include those on the perfect crystal, and the semilocal search for the defect's structures."]}}